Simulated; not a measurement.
{"formula": "Rb2ScPaSe4", "space_group": "P2/m", "property": "magnetic ground state among collinear orders", "method": {"name": "r²SCAN+rVV10", "program": "dft", "known_error": "On compounds of Ce, Yb and the actinides in our tests, it told rightly whether a magnet has a net moment or is an antiferromagnet in 29 of 41, and gave moments to 30 of 43 that have no magnetic order. Its competing phases and elements may have used any of our builds. Put on one zero, their energies agreed within 0.13 meV per atom in nine of ten, but about one magnetic run in fifty ended in another state."}, "notes": ["The moments are spins alone, and a site's is that within a sphere whose radius is about 0.4 of its atom's shortest bond.", "The values with spin–orbit coupling rest on a further run, with no atom moved and the spins started along c. All the others leave it out.", "Few compounds of Pa have been made, so a missing competing phase is likelier than usual.", "A partly filled 5f shell has several states in r²SCAN, and a calculation can end in one that is up to 0.1 eV per atom above the lowest, with another gap and another ranking of the magnetic orders.", "The moments on protactinium are the spins alone, without the orbital moment, which opposes the spin and is usually as large or larger. The real moments on protactinium, and their order, may be quite different, or they may vanish.", "r²SCAN puts the filled 5f levels of protactinium too high and the empty ones too low, which can close a gap.", "r²SCAN+rVV10 can give a metal moments that are too large, or that the real one lacks, and can choose the wrong order."], "caution": "Some of these results are doubtful; see the notes after them.", "values": {"magnetic_order": "antiferromagnetic", "kind_of_order_is_decided_in_this_method": true, "net_moment_μB_per_formula_unit": 0.0, "site_moments_μB": {"Sc": [0.21, -0.21], "Pa": [1.18, -1.18]}, "with_spin_orbit": {"sizes_of_spin_moments_μB": {"Sc": 0.22, "Pa": 1.06}}, "without_it_on_the_same_k_points": {"sizes_of_spin_moments_μB": {"Sc": 0.21, "Pa": 1.19}}, "list_of_orders": [{"order": "the ground state's order (spins opposed in none of the Pa–Pa pairs at 4.07 Å, none at 7.13 Å and all at 8.30 Å)", "energy_meV_per_magnetic_atom": -6.2}, {"order": "parallel spins", "energy_meV_per_magnetic_atom": 0}, {"order": "spins opposed in none of the Pa–Pa pairs at 4.07 Å, half at 7.13 Å and none at 8.30 Å", "energy_meV_per_magnetic_atom": 9.8}, {"order": "spins opposed in none of the Pa–Pa pairs at 4.07 Å, all at 7.13 Å and none at 8.30 Å", "energy_meV_per_magnetic_atom": 17.4}, {"order": "spins opposed in all of the Pa–Pa pairs at 4.07 Å, none at 7.13 Å and all at 8.30 Å", "energy_meV_per_magnetic_atom": 98}]}, "structure": {"cell": {"a": 7.13, "b": 4.068, "c": 8.305, "beta": 106.1}, "sites": [["Rb", "1a", 0, 0, 0], ["Rb", "1e", 0.5, 0.5, 0], ["Sc", "1f", 0, 0.5, 0.5], ["Pa", "1g", 0.5, 0, 0.5], ["Se", "2m", 0.2201, 0, 0.6923], ["Se", "2n", 0.2528, 0.5, 0.2981]], "relaxed_in": "r²SCAN+rVV10", "starting_structure": "a calculated one from the Alexandria database"}, "ground_state": {"method": "r²SCAN+rVV10", "program": "dft", "energy_above_hull_meV_per_atom": 32}, "notes_on_the_results": {"notes": ["By their coarse meshes of k-points, the list's energies can be several meV off.", "Spins are parallel out to 8.21 Å, and opposed in all of the Pa–Pa pairs at 8.30 Å and in all at 9.25 Å. The spins form alternating (001) layers, 8.0 Å apart.", "This is the lowest state found from ten collinear starts. The list's distances and energies, per Pa, are from rougher runs with fewer k-points, on the structure relaxed from parallel spins. With the full k-points, and relaxed only where that promised a gain, this state lies 4.8 meV per Pa below parallel spins. Relaxing this order promised next to no gain, so its structure is the one to which the parallel start relaxed. The list leaves out further states, from +18.0 up.", "Spin–orbit coupling takes the ground state's density of states at the Fermi level from 0.38 to 0.46 per eV per atom."]}}